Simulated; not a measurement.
{"formula": "AmSn(PO4)2", "space_group": "C2/m", "property": "magnetic ground state among collinear orders", "method": {"name": "r²SCAN", "program": "dft", "known_error": "On compounds of Ce, Yb and the actinides in our tests, it told rightly whether a magnet has a net moment or is an antiferromagnet in 29 of 41, and gave moments to 30 of 43 that have no magnetic order."}, "notes": ["The moments are spins alone, and a site's is that within a sphere whose radius is about 0.4 of its atom's shortest bond.", "The values with spin–orbit coupling rest on a further run, with no atom moved and the spins started along c. All the others leave it out.", "The polarisation is averaged over about 0.1 eV.", "Nearly all the compounds of Am from which the hull is built are copies of like elements' compounds, so a missing competing phase is likelier than usual.", "A partly filled 5f shell has several states in r²SCAN, and a calculation can end in one that is up to 0.1 eV per atom above the lowest, with another gap and another ranking of the magnetic orders. In our tests against measurement, r²SCAN bound trivalent americium too weakly, by about 0.8 eV for each Am atom, and tetravalent by 0.4. So it can make americium divalent where it really isn't.", "The moments on americium are the spins alone, without the orbital moment. In trivalent americium, the usual kind, the orbital moment cancels the spin, so americium may really have no moment.", "r²SCAN can give a metal moments that are too large, or that the real one lacks, and can choose the wrong order."], "caution": "Some of these results are doubtful; see the notes after them.", "structure": {"cell": {"a": 8.096, "b": 5.263, "c": 7.601, "beta": 93.61}, "sites": [["Am", "2a", 0, 0, 0], ["Sn", "2c", 0, 0, 0.5], ["P", "4i", 0.3691, 0, 0.7181], ["O", "4i", 0.2456, 0, 0.5576], ["O", "4i", 0.3009, 0, 0.8984], ["O", "8j", 0.0201, 0.2592, 0.2977]], "relaxed_in": "r²SCAN", "starting_structure": "a guess, made by putting other elements into another crystal's structure, with its cell estimated from like compounds, by learned potentials and a fit to DFT's volumes"}, "values": {"magnetic_order": "ferromagnetic", "kind_of_order_is_decided_in_this_method": false, "net_moment_μB_per_formula_unit": 6.99, "magnetisation_T": 0.5, "site_moments_μB": {"Am": 6.39}, "spin_polarisation_at_fermi_level_percent": 98, "with_spin_orbit": {"sizes_of_spin_moments_μB": {"Am": 6.18}, "net_spin_moment_μB_per_formula_unit": 6.82}, "without_it_on_the_same_k_points": {"sizes_of_spin_moments_μB": {"Am": 6.39}, "net_spin_moment_μB_per_formula_unit": 6.99}, "list_of_orders": [{"order": "parallel spins", "energy_meV_per_magnetic_atom": 0}, {"order": "spins opposed in none of the Am–Am pairs at 4.83 Å and all at 7.60 Å", "energy_meV_per_magnetic_atom": 0.1}, {"order": "spins opposed in half of the Am–Am pairs at 4.83 Å and all at 7.60 Å", "energy_meV_per_magnetic_atom": 0.5}, {"order": "spins opposed in half of the Am–Am pairs at 4.83 Å and none at 7.60 Å", "energy_meV_per_magnetic_atom": 0.6}, {"order": "spins opposed in all of the Am–Am pairs at 4.83 Å and all at 7.60 Å", "energy_meV_per_magnetic_atom": 1.5}]}, "ground_state": {"method": "r²SCAN", "program": "dft", "energy_above_hull_meV_per_atom": 101}, "notes_on_the_results": {"notes": ["By their coarse meshes of k-points, the list's energies can be several meV off.", "One spin's valence bands overlap the other's conduction bands, or nearly do, so the crystal isn't a half-metal. For that and for its polarisation, the Fermi level is found with no smearing, since smearing would put it beyond both of those edges.", "Another structure of this formula, one built by analogy with a form of SrSnP₂O₈, in space group C2/c, lies 8 meV per atom below the crystal.", "The magnetic order is undecided, since the lowest states are too close to rank with confidence. One of them has opposed spins and no net moment, and the values are for another.", "This is the lowest state found from six collinear starts. The list's distances and energies, per Am, are from rougher runs with fewer k-points, on the structure relaxed from parallel spins. With the full k-points, and relaxed only where that promised a gain, the best other state lies 0.3 meV per Am higher. The list leaves out further states, from +1.7 up.", "It isn't a half-metal: the minority spin has a gap of 4.53 eV, but the Fermi level lies 0.08 eV above it. r²SCAN puts the filled 5f levels of americium too high and the empty ones too low, which can close a gap, and then makes its magnetic order and spin polarisation unreliable. Such salts are usually insulators, so the real crystal may well have a gap."]}}